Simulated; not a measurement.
{"formula": "Cs2Li2NpSe4", "space_group": "C2/m", "property": "band gap", "method": {"name": "HSE06, without phonons or spin–orbit coupling", "program": "dft", "known_error": "We have no test on such magnets, and in our tests on four magnetic dioxides of actinides HSE06 missed the measured gap by 0.3 eV on average."}, "notes": ["Whether the gap is direct is judged in the zone of the magnetic cell, which is twice as large as the crystal's primitive cell and folds its bands.", "Spin–orbit coupling, which is left out, splits a partly filled f shell, and may change this gap markedly.", "The remaining notes are on the crystal's structure and ground state.", "A partly filled 5f shell has several states in r²SCAN, and a calculation can end in one that is up to 0.1 eV per atom above the lowest, with another gap and another ranking of the magnetic orders.", "The ground state's moments on neptunium are the spins alone, without the orbital moments that spin–orbit coupling brings. The real moments on neptunium, and their order, may be quite different, or they may vanish.", "r²SCAN puts the filled 5f levels of neptunium too high and the empty ones too low, so the real gap may be much wider than r²SCAN's.", "r²SCAN+rVV10 can choose the wrong magnetic order, or give one to a crystal that really has none."], "values": {"band_gap_eV": 2.16, "gap_type": "indirect", "least_direct_gap_eV": 2.21, "band_gap_with_spin_orbit_eV": null}, "structure": {"cell": {"a": 15.595, "b": 4.297, "c": 8.198, "beta": 108.74}, "sites": [["Cs", "4i", 0.1391, 0, 0.5624], ["Li", "4i", 0.3191, 0, 0.0147], ["Np", "2a", 0, 0, 0], ["Se", "4i", 0.1896, 0, 0.1528], ["Se", "4i", 0.4826, 0, 0.2206]], "relaxed_in": "r²SCAN+rVV10", "starting_structure": "a calculated one from the Alexandria database"}, "ground_state": {"method": "r²SCAN+rVV10", "program": "dft", "energy_above_hull_meV_per_atom": 0, "band_gap_eV": 1.31, "band_gap_with_spin_orbit_eV": 1.11, "magnetic_order": "antiferromagnetic"}, "notes_on_the_results": {"notes": ["HSE06 with spin–orbit coupling isn't set up here for magnets. The change that the coupling makes in r²SCAN+rVV10 would leave a gap of 1.96 eV, but what it does to this partly filled shell there needn't hold in HSE06."]}, "run_times": {"this_property": ["HSE06 single point with band energies, 2 runs (18 atoms, 18 k-points, bands at 8 k-points, spin-polarised): 11 to 13 min each on 32 vCPUs (Intel Xeon).", "PBEsol+U single point, 2 runs (18 atoms, 8 k-points, spin-polarised): 38 s to 6.1 min each on 4 vCPUs (Intel Xeon).", "PBEsol+U search for the lowest filling of the orbitals (18 atoms, 8 k-points, spin-polarised, light settings): 8.2 min on 4 vCPUs (Intel Xeon).", "Together these used 14 vCPU-hours."]}}